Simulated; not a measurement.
{"formula": "Nd2Ti2O5S2", "space_group": "I4/mmm", "property": "Seebeck coefficient against doping and temperature", "of": {"carriers": "holes"}, "method": {"name": "Boltzmann equation at a constant relaxation time, on r²SCAN's bands with spin–orbit coupling", "program": "VASP 6.6.1 and BoltzTraP2 26.3.1", "known_error": "In our only tests with gaps over 1 eV in r²SCAN, on three oxides and TiCoSb, whose gaps reach 2.2 eV, it fell short of all 14 measured coefficients, typically by a third. Our checks add no k-points between the lines that a note describes, so a value can occasionally be off by several times what they show, above all where many bands cross near an edge, as in a supercell."}, "notes": ["The bands are VASP's, with its own PAW files, since our DFT code can't give spin–orbit coupling with the PAW files that we made to hold 4f in the core. So their gap without the coupling can differ from the ground state's.", "Each mass is that of one parabolic band with as many holes and the same conductivity or Seebeck coefficient. Those are of the holes alone, and count the undoped crystal's own among them.", "While one sign of carrier conducts, the coefficient depends on how the relaxation time changes with energy, and not on its length. The second set of values has scattering in proportion to the density of states, which in doped crystals missed measurements by more, nearly always falling short, and sometimes had the wrong sign.", "Doping only moves the Fermi level in the static crystal's bands, which is crude at 10²¹ per cm³. Phonon drag and polarons are left out, and whether the crystal can be so doped or so heated isn't calculated.", "The remaining notes are on the crystal's structure and ground state.", "Nd is calculated as trivalent, with its 4f electrons held in the core, so their moment and levels are left out. Its PAW file is pslibrary's, regenerated with an added f projector that was set by agreement with VASP.", "The gap in r²SCAN is typically 20 to 30% too narrow, by our tests."], "caution": "Some of these results are doubtful; see the notes after them.", "structure": {"cell": {"a": 3.847, "c": 23.306}, "sites": [["Nd", "4e", 0, 0, 0.3349], ["Ti", "4e", 0, 0, 0.0769], ["O", "2a", 0, 0, 0], ["O", "8g", 0, 0.5, 0.0958], ["S", "4e", 0, 0, 0.2032]], "relaxed_in": "r²SCAN", "starting_structure": "a measured one from the Crystallography Open Database"}, "values": {"net_doping_per_cm3": [1e+18, 1e+19, 1e+20, 1e+21], "seebeck_coefficient_microvolt_per_K": {"300 K": [483, 285, 104, 40], "600 K": [574, 377, 192, 99], "900 K": [596, 459, 272, 145]}, "seebeck_coefficient_with_scattering_by_density_of_states_microvolt_per_K": {"300 K": [462, 263, 67, -27], "600 K": [520, 321, 125, 5], "900 K": [534, 374, 180, 48]}, "seebeck_coefficient_by_axis_microvolt_per_K": {"a": {"300 K": [482, 285, 103, 36], "600 K": [572, 375, 190, 98], "900 K": [593, 457, 270, 145]}, "c": {"300 K": [1025, 833, 602, 111], "600 K": [864, 662, 438, 133], "900 K": [798, 601, 394, 147]}}, "conductivity_over_relaxation_time_1e18_per_ohm_m_s": {"300 K": [0.041, 0.41, 3.6, 15], "600 K": [0.031, 0.31, 2.8, 16], "900 K": [0.025, 0.24, 2.2, 16]}, "conductivity_over_relaxation_time_by_axis_1e18_per_ohm_m_s": {"a": {"300 K": [0.062, 0.61, 5.3, 21], "600 K": [0.047, 0.46, 4.2, 23], "900 K": [0.038, 0.35, 3.3, 23]}, "c": {"300 K": [2e-05, 0.00022, 0.0062, 2.4], "600 K": [0.0005, 0.0052, 0.07, 1.9], "900 K": [0.0011, 0.01, 0.12, 1.6]}}, "undoped_seebeck_coefficient_microvolt_per_K": {"600 K": 15, "900 K": -62}, "undoped_seebeck_coefficient_with_scattering_by_density_of_states_microvolt_per_K": {"600 K": 348, "900 K": 76}, "undoped_seebeck_coefficient_by_axis_microvolt_per_K": {"a": {"600 K": 11, "900 K": -69}, "c": {"600 K": 1358, "900 K": 934}}, "undoped_conductivity_over_relaxation_time_1e18_per_ohm_m_s": {"600 K": 0.00016, "900 K": 0.0095}, "undoped_conductivity_over_relaxation_time_by_axis_1e18_per_ohm_m_s": {"a": {"600 K": 0.00024, "900 K": 0.014}, "c": {"600 K": 1.4e-06, "900 K": 0.00019}}, "undoped_carriers_of_each_sign_per_cm3": {"600 K": 2700000000000000.0, "900 K": 1.9e+17}, "fermi_level_below_the_valence_band_top_eV": {"300 K": [-0.09, -0.03, 0.06, 0.24], "600 K": [-0.24, -0.12, 0.02, 0.22], "900 K": [-0.41, -0.24, -0.05, 0.19]}, "conductivity_mass_in_electron_masses": {"300 K": [0.68, 0.69, 0.79, 1.9], "600 K": [0.9, 0.91, 1.0, 1.8], "900 K": [1.2, 1.2, 1.3, 1.8]}, "seebeck_mass_in_electron_masses": {"300 K": [0.92, 0.9, 0.81, 1.3], "600 K": [0.93, 0.94, 0.97, 1.8], "900 K": [1.2, 1.2, 1.3, 1.9]}, "highest_power_factor_over_relaxation_time_1e10_W_per_m_K2_s": {"300 K": 4.5, "600 K": 15, "900 K": 33}, "doping_at_that_power_factor_per_cm3": {"300 K": 4e+19, "600 K": 1e+21, "900 K": 1e+21}, "seebeck_coefficient_at_that_power_factor_microvolt_per_K": {"300 K": 170, "600 K": 99, "900 K": 145}, "with_a_coefficient_of_at_least_100_microvolt_per_K": {"highest_power_factor_over_relaxation_time_1e10_W_per_m_K2_s": {"600 K": 15}, "doping_at_that_power_factor_per_cm3": {"600 K": 9e+20}, "seebeck_coefficient_at_that_power_factor_microvolt_per_K": {"600 K": 100}}, "gap_of_these_bands_eV": 1.12}, "ground_state": {"method": "r²SCAN", "program": "our DFT code", "energy_above_hull_meV_per_atom": 0, "magnetic_order_without_4f_moments": "none"}, "notes_on_the_results": {"notes": ["The undoped crystal's own electrons and holes change the coefficient by 10 μV/K or more up to 10¹⁸ per cm³ at 900 K, and the second set's often at heavier doping and lower temperature too. Those values hang on the gap, and on giving electrons and holes the same relaxation time. r²SCAN usually makes a gap too narrow. In our DFT code and without spin–orbit coupling, HSE06 gives these bands a gap of 2.03 eV.", "The bands have a gap of 1.12 eV, against a gap of 1.20 eV without spin–orbit coupling. The 4f electrons of Nd are held in the core. That leaves out their moments, which would scatter the carriers, and their levels, which may lie in the gap and trap them.", "Within 0.3 eV of their top, the valence bands have maxima at Γ (one valley) and at Γ (one valley, 0.13 eV lower).", "The sums count the calculated bands' states within 1.2 eV of the band edges, with BoltzTraP2's limit on the Fermi function's argument (fd._FD_XMAX) set to 60. For the second set, our script finds the mean squared velocity at each energy in bins of 0.005 meV, on up to eight randomly shifted k-meshes.", "BoltzTraP2 interpolated the bands from 281 k-points that symmetry leaves distinct, and misses further points near the edges by about 1 meV. The crystal's lattice planes lie up to 11.7 Å apart, so each k-point near a band edge was put on a line of 16 across the zone, at right angles to those planes. As a check, the sums were repeated with lines of half as many, and with a Fourier series that is smoother from one line to the next, each time with other random shifts. That changes the given tables of Seebeck coefficients and conductivities by 5% or less, with a coefficient's size taken as at least 86 μV/K and at most 500.", "The undoped values hang on the gap, and the coefficient above all on the assumption that electrons and holes have the same relaxation time. At 900 K the two sets disagree even in its sign, so the bands alone don't settle it. At 600 K they hold only for a perfect crystal, since a real one's defects can outnumber so few carriers. At 300 K so few carriers cross the gap that they aren't given.", "The values without an axis are for grains of all orientations side by side. It can conduct under 5% as well along c as it does at best, so the coefficient there is of little use, and a few carriers of the other sign can set it.", "The highest power factor is sought among the dopings of 10¹⁷ to 10²¹ per cm³ that give the coefficient the carriers' own sign, and leave the Fermi level within 0.5 eV of the gap. At 600 and 900 K it is still rising at one of those limits. At 600 K its coefficient is under 100 μV/K in size, so the carriers' own conduction of heat would leave a poor thermoelectric."]}, "run_times": {"this_property": ["VASP, r²SCAN single point, 2 runs (11 atoms): 52 s (25 k-points, light settings) and 2.2 min (128 k-points) on 4 vCPUs (AMD EPYC).", "VASP, r²SCAN single point with band energies (11 atoms, 49 k-points, bands at 54 k-points): 5.1 min on 4 vCPUs (AMD EPYC).", "VASP, r²SCAN+SOC single point with band energies, 4 runs (11 atoms, 49 k-points): from 6.5 min (bands at 35 k-points) to 36 min (bands at 208 k-points) on 16 vCPUs, summing to 58 min.", "BoltzTraP2, band interpolation and Boltzmann transport, 3 runs (11 atoms, 9 bands): from 8 s (156 irreducible k-points) to 15 s (281 irreducible k-points) on 4 vCPUs (AMD EPYC), summing to 37 s.", "BoltzTraP2, band interpolation and search for valleys (11 atoms, 9 bands, 79 irreducible k-points): 3 s on 4 vCPUs (AMD EPYC).", "Together these used 16 vCPU-hours."]}}